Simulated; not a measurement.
{"formula": "C28H26CuN4O10", "space_group": "P-1", "property": "band gap", "method": {"name": "HSE06, without phonons or spin–orbit coupling", "program": "dft", "known_error": "In our tests on nine magnetic oxides of copper, HSE06's gap was always wider than the measured one, by 1.4 eV on average."}, "notes": ["The least direct gap is taken within one spin.", "Excitations within a partly filled d shell can absorb light far below this gap.", "Coordinates of k are in the reciprocal axes of the conventional cell.", "The remaining notes are on the crystal's structure and ground state.", "r²SCAN binds monovalent Cu in oxides too weakly against divalent Cu and the metal, by about 0.1 eV for each Cu atom in our test against measurement. So it makes Cu₂O unstable against CuO and Cu, though the real one is stable.", "r²SCAN+rVV10 can choose the wrong magnetic order, or give one to a crystal that really has none."], "caution": "The crystal's structure or ground state is in some doubt; see the notes after the results.", "values": {"band_gap_eV": 3.82, "gap_type": "between opposite spins", "valence_top_at": "zone-boundary point k = (0, 0, 0.5)", "conduction_bottom_at": "zone-boundary point k = (0.5, 0.5, 0.5)", "least_direct_gap_eV": 3.91, "least_direct_gap_at": "zone-boundary point k = (0.5, 0.5, 0.5)", "sizes_of_the_largest_moments_within_atomic_spheres_μB": {"Cu": 0.75}}, "structure": {"cell": {"a": 7.778, "b": 9.39, "c": 9.803, "alpha": 75.39, "beta": 74.12, "gamma": 86.97}, "sites": [["N", "2i", -0.0002, 0.9147, 0.2057], ["N", "2i", 0.3223, 0.8651, 0.5682], ["H", "2i", -0.0154, 0.5153, 0.1848], ["H", "2i", 0.004, 0.7496, 0.6059], ["H", "2i", 0.1901, 0.6453, 0.2715], ["H", "2i", 0.2573, 0.2905, 0.4808], ["H", "2i", 0.2521, 0.18, 0.74], ["H", "2i", 0.2521, 0.9994, 0.169], ["H", "2i", 0.225, 0.803, 0.6493], ["H", "2i", 0.2465, 0.8365, 0.9013], ["H", "2i", 0.3334, 0.4759, 0.7424], ["H", "2i", 0.3936, 0.9586, 0.847], ["H", "2i", 0.4038, 0.2198, 0.0602], ["H", "2i", 0.4228, 0.9044, 0.5988], ["H", "2i", 0.3941, 0.6523, 0.85], ["Cu", "1a", 0, 0, 0], ["C", "2i", 0.0047, 0.7965, 0.4929], ["C", "2i", 0.0509, 0.2688, 0.0855], ["C", "2i", 0.121, 0.4797, 0.1776], ["C", "2i", 0.1401, 0.1653, 0.699], ["C", "2i", 0.1416, 0.2269, 0.5545], ["C", "2i", 0.1415, 0.9365, 0.2505], ["C", "2i", 0.1495, 0.8803, 0.3939], ["C", "2i", 0.1806, 0.3578, 0.1202], ["C", "2i", 0.2338, 0.5514, 0.2264], ["C", "2i", 0.3113, 0.9186, 0.432], ["C", "2i", 0.3562, 0.3115, 0.108], ["C", "2i", 0.4079, 0.5007, 0.2196], ["C", "2i", 0.4689, 0.3822, 0.1587], ["C", "2i", 0.4702, 0.4303, 0.724], ["O", "2i", 0.1164, 0.1866, -0.0001], ["O", "2i", 0.112, 0.723, 0.8518], ["O", "2i", 0.2995, 0.9114, 0.9322], ["O", "2i", 0.4278, 0.0026, 0.3374], ["O", "2i", 0.4895, 0.6675, 0.3392]], "relaxed_in": "r²SCAN+rVV10", "starting_structure": "a measured one from the Crystallography Open Database"}, "ground_state": {"method": "r²SCAN+rVV10", "program": "dft", "energy_above_hull_meV_per_atom": 201, "band_gap_eV": 1.73, "magnetic_order": "ferromagnetic", "kind_of_order_is_decided_in_this_method": false}, "notes_on_the_results": {"notes": ["The valence top is in the majority spin, and the conduction bottom in the other.", "The remaining notes are on the crystal's structure and ground state.", "The magnetic order is undecided, since the lowest states are too close to rank with confidence. The spins lie 7.8 Å or more apart and hardly couple, so they would be paramagnetic at all but the lowest temperatures."]}, "run_times": {"this_property": ["HSE06 single point with band energies (69 atoms, 12 k-points, bands at 7 k-points, spin-polarised): 97 s on 32 vCPUs (Intel Xeon)."]}}